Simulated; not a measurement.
{"formula": "BaSr3Au2", "space_group": "C2/m", "property": "Bader charges", "method": {"name": "r²SCAN, with Bader's analysis of the density", "program": "our DFT code", "known_error": "In our tests on over 100 crystals, our DFT code's and VASP's mean charges of an element differed by 0.01 e in the median, and by about 0.3 e at most, in perchlorates, where our DFT code's match a calculation with all the electrons."}, "notes": ["Sites are numbered by element in the order of the structure's list, and are given only where an element's atoms differ by 0.05 e or more.", "A Bader charge is not an oxidation state: in a salt it's usually smaller, and in an alloy it also counts how the atoms share the space.", "Our own script averages the atoms' charges, and gives any maximum of the density on a bond between two like atoms of a non-metal or metalloid to those atoms.", "The values leave out spin–orbit coupling."], "caution": "Some of these results are doubtful; see the notes after them.", "values": {"mean_charges_e": null}, "structure": {"cell": {"a": 21.21, "b": 4.298, "c": 11.544, "beta": 114.91}, "sites": [["Ba", "4i", 0.1138, 0, 0.143], ["Sr", "4i", 0.0109, 0, 0.679], ["Sr", "4i", 0.327, 0, 0.1044], ["Sr", "4i", 0.3222, 0, 0.4418], ["Au", "4i", 0.2462, 0, 0.7908], ["Au", "4i", 0.4805, 0, 0.1099]], "relaxed_in": "r²SCAN", "starting_structure": "a calculated one from the Alexandria database"}, "ground_state": {"method": "r²SCAN", "program": "our DFT code", "energy_above_hull_meV_per_atom": 52, "magnetic_order": "ferromagnetic", "kind_of_order_is_decided_in_this_method": false}, "notes_on_the_results": {"notes": ["A run for this analysis departs from the ground state's: a moment differs by 0.20 μB. So one of the two isn't converged, or they are in different states. For that reason its figures, which follow, don't count as the crystal's values.", "Bader charges, in e, as each element's mean: Ba +1.15, Sr +0.87 and Au −1.88.", "Where an element's atoms differ, their charges by site are: Sr1 +0.65, Sr2 +1.11, Sr3 +0.84, Au1 −2.13 and Au2 −1.63.", "The atoms' regions have mean volumes, in Å³, of: Ba 32.7, Sr 35.3 and Au 49.9.", "The remaining notes are on the crystal's structure and ground state.", "The magnetic order is undecided, since no order with opposed spins was tried. DFT often gives a metal weak moments that the real one lacks, so this one's may not be real."]}, "run_times": {"this_property": ["Our DFT code, r²SCAN single point with Bader charges (12 atoms, 225 k-points, spin-polarised): 79 s on 16 vCPUs (AMD EPYC)."]}}